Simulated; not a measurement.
{"formula": "BiVO4", "space_group": "I4_1/a", "property": "point defect", "of": {"defect": "F on O's site"}, "method": {"name": "HSE06 supercell at one k-point, with the atoms held where r²SCAN left them after a search in PBEsol, and corrected for its size", "program": "VASP 6.6.1, with our DFT code for the band gap and the permittivities, and pydefect 0.10.1 for the correction", "known_error": "Twenty donors' levels were 0.13 eV from measured ones on average, but the eight deeper than 0.1 eV were 0.3 off and the worst 1.2."}, "notes": ["Charges from +1 to −1 were calculated, in a supercell of 60 atoms whose images lie 10.0 Å apart. There, at one mean-value k-point, away from Γ, VASP relaxed eight defect structures with PBEsol, and then, with r²SCAN, the best at each charge that the defect held. A relaxation stops, often at its first step in the second functional, once it is predicted to gain under 4 meV more in the first or 8 meV in the second, and that gain is counted. One that runs out of steps may have up to 50 meV left. The size correction (after Kumagai and Oba) uses a static permittivity of 67 to 90 by axis.", "Only the nearest neighbours are listed, so longer bonds may be left out.", "In such a compound of Bi and V, HSE06's gap may be too wide as well as too narrow, and the levels' depths err with it.", "The remaining notes are on the crystal's structure and ground state.", "With spin–orbit coupling a gap in r²SCAN is usually too narrow, so it needn't be nearer the real one than the gap without."], "caution": "Some of these results are doubtful; see the notes after them.", "structure": {"origin_choice": 2, "cell": {"a": 5.121, "c": 11.621}, "sites": [["Bi", "4a", 0, 0.25, 0.125], ["V", "4b", 0, 0.25, 0.625], ["O", "16f", 0.1391, 0.0011, 0.7037]], "relaxed_in": "r²SCAN", "starting_structure": "a measured one from the Crystallography Open Database"}, "values": {"host_band_gap_eV": 3.29, "stable_charges": [1, 0], "transition_levels": [{"charges": "+1/0", "above_valence_band_eV": 1.81, "below_conduction_band_eV": 1.48}]}, "ground_state": {"method": "r²SCAN", "program": "our DFT code", "energy_above_hull_meV_per_atom": 0, "magnetic_order": "none"}, "notes_on_the_results": {"notes": ["VASP then ran HSE06 on two of the defect's structures and on the perfect cell, with the atoms held. Those are the states that were stable in r²SCAN or might become so, and the hybrid hasn't tested any other charge. The valence-band top is the perfect cell's highest level, moved by r²SCAN's step from its k-point to the true top, and the gap of 3.3 eV is HSE06's by our DFT code. These values leave out spin–orbit coupling, which narrows the ground state's gap by 0.14 eV.", "As the Fermi level rises through the gap, the defect's charge goes from +1 to 0. (+1/0) lies 1.81 eV above the valence-band top and 1.48 eV below the conduction-band bottom. No negative state was found to be stable in the gap.", "Counting from the valence-band top, the study from r²SCAN's energies, in the same gap, has (+1/0) at 2.19 eV.", "At a charge of +1, it has 1 V at 1.83 Å, where O had 1 V at 1.72 Å. At a charge of 0, with one unpaired electron and 87% of the atoms' spin on one V, it has 1 V at 1.94 Å, where O had 1 V at 1.72 Å.", "At a charge of −1 the extra electrons spread widely from each of the search's usual starting structures that settled in PBEsol, whose conduction band lies too low. So three distorted starting structures were relaxed again at a k-point where that band lies 0.13 eV higher. None gave a settled structure with those electrons localised in the gap. A DX centre isn't ruled out.", "The remaining notes are on the crystal's structure and ground state.", "The crystal's relaxation began in space group C2/c with 12 atoms in the primitive cell, and ended within 0.03 Å of the higher symmetry of space group I4_1/a.", "Without spin–orbit coupling, a wide gap in r²SCAN of an oxide of Bi is typically within about 10% of the measured edge of absorption."]}, "run_times": {"this_property": ["Our DFT code, r²SCAN single point (12 atoms, 75 k-points): 6 s on 4 vCPUs (AMD EPYC).", "Our DFT code, HSE06 single point with band energies (12 atoms, 75 k-points, bands at 5 k-points): 73 s on 16 vCPUs (AMD EPYC).", "Our DFT code, r²SCAN single point with band energies (12 atoms, 128 k-points, bands at 4 k-points): 7 s on 4 vCPUs (AMD EPYC).", "Our DFT code, r²SCAN DFPT Γ-point phonons, permittivity and Born charges with their ground state (12 atoms, 128 k-points, further k-points of its own for the field's response): 29 s on 16 vCPUs (AMD EPYC).", "Our DFT code, r²SCAN DFPT Γ-point phonons with their ground state (12 atoms, 432 k-points): 52 s on 16 vCPUs (Intel Xeon).", "pydefect, finite-size charge corrections, 8 runs: 2 to 3 s each on 4 vCPUs, summing to 17 s.", "Its runs, timed or not, include those on the perfect crystal, and the semilocal search for the defect's structures."]}}